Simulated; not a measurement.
{"formula": "LaMg2In2", "space_group": "I4/mmm", "property": "plasma frequency and Fermi velocity", "method": {"name": "r²SCAN", "program": "The DFT code and BoltzTraP2 26.3.1", "known_error": "In our tests on 28 metals, its plasma frequencies missed the measured ones by 13% in the median and were mostly too high, most of all in the magnets Fe and FeSn, at 1.7 and 2.6 times the measured."}, "notes": ["BoltzTraP2 interpolated the bands from 153 irreducible k-points. The sums over the Fermi surface are at 300 K, without spin–orbit coupling. The plasma frequency is Drude's, unscreened. All electrons are taken to have one mean free path λ, which isn't calculated. Correlations that make electrons heavier are left out."], "values": {"plasma_frequency_eV": 3.49, "rms_fermi_velocity_1e5_m_per_s": 6.31, "resistivity_times_mean_free_path_1e-16_ohm_m2": 28.2, "lowest_plasma_frequency_eV": 2.67, "highest_plasma_frequency_eV": 3.83, "resistivity_times_mean_free_path_along_best_axis_1e-16_ohm_m2": 24.9, "resistivity_times_mean_free_path_along_worst_axis_1e-16_ohm_m2": 38.4}, "structure": {"cell": {"a": 4.606, "c": 12.564}, "sites": [["La", "2a", 0, 0, 0], ["Mg", "4d", 0, 0.5, 0.25], ["In", "4e", 0, 0, 0.3899]], "relaxed_in": "r²SCAN", "starting_structure": "a calculated one from the Open Quantum Materials Database"}, "ground_state": {"method": "r²SCAN", "program": "dft", "energy_above_hull_meV_per_atom": 0, "magnetic_order": "none"}, "notes_on_the_results": {"notes": ["The plasma frequency is 3.83 eV in the ab plane and 2.67 along c, with a root mean square of 3.49. On their own k-mesh, these sums have 0.31 states per eV and atom at the Fermi level.", "The resistivity times λ is 24.9 × 10⁻¹⁶ Ω m² in the ab plane and 38.4 along c, with a harmonic mean of 28.2."]}, "run_times": {"this_property": ["r²SCAN single point with band energies, 2 runs (5 atoms, 400 k-points): 13 s (bands at 65 k-points) and 18 s (bands at 153 k-points) on 4 vCPUs (AMD EPYC).", "r²SCAN single point with band energies (5 atoms, 400 k-points, bands at 320 k-points): 7 s on 16 vCPUs (AMD EPYC).", "BoltzTraP2, band interpolation and Boltzmann transport, 2 runs (5 atoms, 4 bands): 6 s (65 irreducible k-points) and 6 s (153 irreducible k-points) on 4 vCPUs (AMD EPYC).", "Together these used 4.7 vCPU-minutes."]}}